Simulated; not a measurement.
{"series": "Pt(MeCp)(CH3)* (MeCp is methylcyclopentadienyl, C6H7), on the clean faces of conductors", "what_changes": "the face", "about": "These values are gathered from the members' own records, and the series may have further members that aren't given here. A pair of members is compared in the methods that have both. The methods disagree on it if two put it in opposite orders, each by more than any stated margin, and it's otherwise too close to tell if one is within that margin. Signs are counted likewise. A percentage is null where the mean size is within the margin. Agreement between methods doesn't show that they're right.", "quantities": [{"quantity": "the energy of Pt(solid) + 7 CH4(g) → Pt(MeCp)(CH3)* + 9 H2(g), in eV", "methods_and_checks": ["Plane-wave PAW DFT. rev-vdW-DF2 made the structures and vibrations, from starts that learned potentials proposed, and r²SCAN+rVV10, optB88-vdW and RPBE are single points on those structures. optB88-vdW is close kin to rev-vdW-DF2, so their agreement shows little, and RPBE has no dispersion, so it binds large fragments too weakly. A star marks what is adsorbed. Each fragment is alone in its cell on a clean face, where a film that grows is crowded and rough. Energies are electronic, with no zero-point energy unless they say so. Against 9 binding energies of H, O and small molecules on Ru, Rh and Ir, derived from measurements, the mean absolute error was 0.33 eV (29% of the mean size) in rev-vdW-DF2, 0.49 (43%) in r²SCAN+rVV10, 0.33 (29%) in optB88-vdW and 0.29 (25%) in RPBE. In rev-vdW-DF2, all of them were too strong. RPBE's error is mostly that of NH₃ and two alkanes, which it binds too weakly or not at all. In rev-vdW-DF2, 7 differences between them of over 0.2 eV (0.61 on average) were 25% off, and 100% had the right sign. So rev-vdW-DF2 missed our pass mark (0.2 eV and 25%, with differences under 50% off and 85% right in sign). Trends between faces are barely tested. No measured case had a halogen, a precursor or a large ligand, or was on Mo or a compound. In all 26 whole reactions that were checked against tabulated enthalpies (of metal halides, carbonyls and RuO₄), all four methods put the way from the gaseous precursor to the film too far uphill, by a mean 1.6 to 1.9 eV a molecule (47% to 57% of the mean size). Their spread doesn't show this error, and how it's shared among the steps is unknown."], "members": [{"member": "Pt(111)", "note": "It has a ring that lies on the slab, and holds its Pt by only one carbon, so it's well on the way to splitting.", "rev-vdW-DF2": 5.59, "r²SCAN+rVV10": 5.96, "optB88-vdW": 5.63, "RPBE": 8.17}, {"member": "PtSi(011)", "rev-vdW-DF2": 5.87, "r²SCAN+rVV10": 6.48, "optB88-vdW": 5.81, "RPBE": 7.77}], "agreement": {"margin": 0.05, "all methods but RPBE": {"on_each_member's_sign": {"agree": 2, "disagree": 0}, "on_each_pair's_order": {"agree": 1, "disagree": 0}}, "all methods": {"on_each_member's_sign": {"agree": 2, "disagree": 0}, "on_each_pair's_order": {"agree": 0, "disagree": 1}}, "r²SCAN+rVV10 against rev-vdW-DF2": {"on_each_member's_sign": {"agree": 2, "disagree": 0}, "on_each_pair's_order": {"agree": 1, "disagree": 0}, "mean_difference": 0.49, "mean_absolute_difference_as_percent_of_the_mean_size": 8.6, "mean_absolute_difference_in_changes_between_members_as_percent_of_their_mean_size": 85.7}, "optB88-vdW against rev-vdW-DF2": {"on_each_member's_sign": {"agree": 2, "disagree": 0}, "on_each_pair's_order": {"agree": 1, "disagree": 0}, "mean_difference": -0.01, "mean_absolute_difference_as_percent_of_the_mean_size": 0.9, "mean_absolute_difference_in_changes_between_members_as_percent_of_their_mean_size": 35.7}, "RPBE against rev-vdW-DF2": {"on_each_member's_sign": {"agree": 2, "disagree": 0}, "on_each_pair's_order": {"agree": 0, "disagree": 1}, "mean_difference": 2.24, "mean_absolute_difference_as_percent_of_the_mean_size": 39.1, "mean_absolute_difference_in_changes_between_members_as_percent_of_their_mean_size": 242.9}}}]}